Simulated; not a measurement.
{"formula": "YB6", "space_group": "Pm-3m", "property": "relaxed structure and ground state", "method": {"name": "BLYP", "program": "dft", "in_general": "The crystal is relaxed with density functional theory in a plane-wave PAW code, using BLYP, a GGA functional, with spin. DFT starts from a learned potential's guess (PET-MAD or PET-OMat) where that lies near the starting structure, and from the starting structure too where the guess goes far. A few collinear magnetic orders are tried wherever a moment survives, and the relaxation keeps the starting symmetry unless such an order lowers it. All this is at 0 K, for perfectly ordered crystals, without zero-point energy, spin–orbit coupling, a Hubbard U or long-range dispersion forces."}, "values": {"volume_Å3_per_atom": 10.0, "density_g_per_cm3": 3.65, "formation_energy_eV_per_atom": -0.428, "band_gap_eV": 0.0, "magnetic_order": "none"}, "structure": {"cell": {"a": 4.122}, "sites": [["Y", "1a", 0, 0, 0], ["B", "6f", 0.199, 0.5, 0.5]], "relaxed_in": "BLYP", "starting_structure": "a calculated one from the Materials Project", "before_relaxation": {"space_group": "Pm-3m", "cell": {"a": 4.09}, "sites": [["Y", "1a", 0, 0, 0], ["B", "6f", 0.1989, 0.5, 0.5]]}}, "notes_on_the_results": {"notes": ["Relaxed YB₆: space group Pm-3m, 7 atoms in the primitive cell, 10.00 Å³ per atom, 3.65 g/cm³", "Neighbours: Y has 24 B at 3.03 Å. B has 5 B (1 at 1.64 and 4 at 1.75 Å) and 4 Y at 3.03 Å.", "Formation energy: −0.428 eV per atom, from hcp Y (space group P6_3/mmc) and α-rhombohedral B (space group R-3m).", "Magnetism: no moments survive from a start with parallel spins.", "Band gap (BLYP): none, so it is a metal. The density of states at the Fermi level, averaged over about 0.1 eV, is 0.12 per eV per atom."]}, "run_times": {"this_calculation": ["BLYP single point, 4 runs (7 atoms): from 1 s (1,372 k-points) to 2 s (500 k-points, spin-polarised, light settings) on 4 vCPUs (AMD EPYC), summing to 6 s.", "BLYP relaxation (7 atoms, 9×9×9 k-mesh, 6 steps): 4 s on 4 vCPUs (AMD EPYC).", "BLYP single point with band energies (7 atoms, 686 k-points, bands at 118 k-points): 2 s on 4 vCPUs (AMD EPYC).", "Together these used 48 vCPU-seconds."]}}